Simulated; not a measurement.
{"formula": "RbNaBeBr4", "space_group": "P2_1/m", "property": "orbital make-up of the electronic states", "method": {"name": "r²SCAN+rVV10, with Löwdin's projections of the states", "program": "our DFT code", "known_error": "In our tests on 61 crystals, our DFT code and VASP agreed within 0.05 eV on a centre and 1 point on a share nine times in ten, but another choice of orbitals often changes a share by 10 to 60% of itself, and typically moves a centre by 0.1 eV, or by 0.3 for an early metal's d and 0.7 for a metal's p."}, "notes": ["Our DFT code projects the states on free atoms' orbitals, made orthogonal by Löwdin's method, and our own script averages over energy, so counts and shares are approximate.", "A shell's centre is the mean energy of the middle 80% of its filled states, over all its element's atoms, and its marks are the means around their 10% and 90% points. Its count includes its share of the bonds, so a formally empty shell has one too.", "Energies are from the valence-band top, and states are counted down to −17 eV. A shell may have gaps between its marks, so its centre is a mean and needn't be a level. Weight in a distant band can pull a mark far out, and the centre too.", "The shares of the highest filled and the lowest empty state are means over any states that are degenerate with them. Those within 0.3 eV can differ, since a flatter band nearby can outweigh that state.", "These states are calculated without spin–orbit coupling, which would split Br 4p and Rb 4p.", "The remaining notes are on the crystal's structure and ground state.", "The gap of a halide in r²SCAN+rVV10 is typically 25 to 35% too narrow, by our tests."], "caution": "Some of these results are doubtful; see the notes after them.", "values": {"filled_shells": {"Rb 4p": {"electrons_per_atom": 6.0, "centre_eV": -9.33, "lower_mark_eV": -9.4, "upper_mark_eV": -9.3}, "Br 4p": {"electrons_per_atom": 5.5, "centre_eV": -1.37, "lower_mark_eV": -3.0, "upper_mark_eV": -0.4}}, "shares_within_0.3_eV_of_the_valence_band_top_percent": {"Br 4p": 99, "the rest": 1}, "shares_within_0.3_eV_of_the_conduction_band_bottom_percent": {"Br 4p": 2, "the rest": 98}, "shares_of_the_highest_filled_state_percent": {"Br 4p": 99, "the rest": 1}, "shares_of_the_lowest_empty_state_percent": {"the rest": 100}}, "structure": {"cell": {"a": 6.629, "b": 7.158, "c": 9.029, "beta": 109.28}, "sites": [["Rb", "2e", 0.2305, 0.25, 0.43], ["Na", "2e", 0.2765, 0.25, 0.95], ["Be", "2e", 0.7033, 0.25, 0.8159], ["Br", "2e", 0.8855, 0.25, 0.651], ["Br", "2e", 0.9118, 0.25, 0.0577], ["Br", "4f", 0.5076, 0.505, 0.2275]], "relaxed_in": "r²SCAN+rVV10", "starting_structure": "a calculated one from the Alexandria database"}, "ground_state": {"method": "r²SCAN+rVV10", "program": "our DFT code", "energy_above_hull_meV_per_atom": 6, "magnetic_order": "none"}, "notes_on_the_results": {"notes": ["The highest energy at which Rb 4p holds most of the states is −9.27 eV, and the next band begins 5.25 eV above that.", "The rest of the states lies in shells that aren't named, such as most elements' outer s, or in no orbital, as between the atoms. At the conduction-band bottom it is so large that the named shells are a poor description. Most metals' empty p shells aren't projected on, so their neighbours' counts and shares take in part of that weight."]}, "run_times": {"this_property": ["Our DFT code, r²SCAN+rVV10 single point with density of states (14 atoms, 48 k-points, 504-point k-mesh for the density of states): 29 s on 16 vCPUs (AMD EPYC)."]}}